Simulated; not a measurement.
{"formula": "AuSbTe", "space_group": "C2/c", "property": "orbital make-up of the electronic states", "method": {"name": "r²SCAN+rVV10, with Löwdin's projections of the states", "program": "our DFT code", "known_error": "In our tests on 61 crystals, our DFT code and VASP agreed within 0.05 eV on a centre and 1 point on a share nine times in ten, but another choice of orbitals often changes a share by 10 to 60% of itself, and typically moves a centre by 0.1 eV, or by 0.3 for an early metal's d and 0.7 for a metal's p."}, "notes": ["Our DFT code projects the states on free atoms' orbitals, made orthogonal by Löwdin's method, and our own script averages over energy, so counts and shares are approximate.", "A shell's centre is the mean energy of the middle 80% of its filled states, over all its element's atoms, and its marks are the means around their 10% and 90% points. Its count includes its share of the bonds, so a formally empty shell has one too.", "Energies are from the valence-band top, and states are counted down to −12 eV, or −17 for Sb 5s, Sb 5p, Te 5s and Te 5p. A shell may have gaps between its marks, so its centre is a mean and needn't be a level. Weight in a distant band can pull a mark far out, and the centre too.", "The shares of the highest filled and the lowest empty state are means over any states that are degenerate with them. Those within 0.3 eV can differ, since a flatter band nearby can outweigh that state.", "The rest of the states lies in shells that aren't named, such as most elements' outer s, or in no orbital, as between the atoms. Most metals' empty p shells aren't projected on, so their neighbours' counts and shares take in part of that weight.", "These states are calculated without spin–orbit coupling, which would split Au 5d, Sb 5p and Te 5p, and could mix or swap the make-up of the band edges.", "The remaining notes are on the crystal's structure and ground state.", "The ground state's two gaps alone don't show whether spin–orbit coupling has inverted the bands.", "Without spin–orbit coupling, a narrow gap in r²SCAN+rVV10 of a compound of Sb, Te, Hg or Tl can be too wide as well as too narrow."], "values": {"filled_shells": {"Au 5d": {"electrons_per_atom": 9.6, "centre_eV": -4.68, "lower_mark_eV": -5.8, "upper_mark_eV": -3.2}, "Sb 5s": {"electrons_per_atom": 1.8, "centre_eV": -9.01, "lower_mark_eV": -11.8, "upper_mark_eV": -2.9}, "Sb 5p": {"electrons_per_atom": 3.2, "centre_eV": -3.25, "lower_mark_eV": -7.1, "upper_mark_eV": -0.8}, "Te 5s": {"electrons_per_atom": 1.9, "centre_eV": -11.37, "lower_mark_eV": -12.5, "upper_mark_eV": -6.0}, "Te 5p": {"electrons_per_atom": 4.3, "centre_eV": -2.98, "lower_mark_eV": -6.1, "upper_mark_eV": -0.7}}, "shares_within_0.3_eV_of_the_valence_band_top_percent": {"Te 5p": 50, "Sb 5p": 30, "Au 5d": 10, "Sb 5s": 4, "Te 5s": 1, "the rest": 5}, "shares_within_0.3_eV_of_the_conduction_band_bottom_percent": {"Sb 5p": 42, "Te 5p": 32, "Au 5d": 10, "Sb 5s": 4, "Te 5s": 3, "the rest": 10}, "shares_of_the_highest_filled_state_percent": {"Te 5p": 39, "Sb 5p": 38, "Au 5d": 11, "Sb 5s": 7, "Te 5s": 1, "the rest": 3}, "shares_of_the_lowest_empty_state_percent": {"Sb 5p": 47, "Te 5p": 32, "Au 5d": 8, "Sb 5s": 3, "Te 5s": 2, "the rest": 8}}, "structure": {"cell": {"a": 12.053, "b": 4.527, "c": 12.442, "beta": 106}, "sites": [["Au", "8f", 0.1282, 0.2249, 0.1273], ["Sb", "8f", 0.0296, 0.2185, 0.9045], ["Te", "8f", 0.1995, 0.1507, 0.3544]], "relaxed_in": "r²SCAN+rVV10", "starting_structure": "a calculated one from the Open Quantum Materials Database"}, "ground_state": {"method": "r²SCAN+rVV10", "program": "our DFT code", "energy_above_hull_meV_per_atom": 0, "magnetic_order": "none"}, "run_times": {"this_property": ["Our DFT code, r²SCAN+rVV10 single point with density of states (12 atoms, 147 k-points, 845-point k-mesh for the density of states): 44 s on 16 vCPUs (AMD EPYC)."]}}